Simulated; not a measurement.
{"formula": "CaSn2Sb2", "space_group": "R-3m", "property": "Mössbauer parameters", "of": {"nucleus": "121Sb"}, "method": {"name": "r²SCAN+rVV10", "program": "dft", "known_error": "In our tests its isomer shifts missed 16 measured ones by 0.5 mm/s on average, and its quadrupole couplings missed 83 measured ones of various elements, three of them Sb's, by 10% in the median."}, "notes": ["The parameters are for atoms at rest. Velocities are for the γ ray of 37.13 keV. The coupling is eQVzz, for the ground level's tabulated quadrupole moment Q of −543 mb (Stone, IAEA, INDC(NDS)-0833, 2021).", "The isomer shift is against InSb, from the density at the nucleus by a straight line that is fitted to the measured shifts of 16 sites. In our tests that line put InSb itself at +0.47 mm/s, and not at zero. How well it ranks similar crystals hasn't been tested.", "Spin–orbit coupling is left out, which can move the gradients at and beside Sn and Sb. In our tests it moved some heavy elements' by next to nothing, and Bi's in Bi₂Se₃ by over half."], "values": {"sites": {"Sb": {"isomer_shift_mm_per_s": 0.43, "quadrupole_coupling_mm_per_s": 2.88, "Vzz_1e21_V_per_m2": -6.58, "asymmetry": 0, "Vzz_axis": "along c"}}}, "structure": {"cell": {"a": 4.416, "c": 26.991}, "sites": [["Ca", "3a", 0, 0, 0], ["Sn", "6c", 0, 0, 0.2059], ["Sb", "6c", 0, 0, 0.4056]], "relaxed_in": "r²SCAN+rVV10", "starting_structure": "a calculated one from the Alexandria database"}, "ground_state": {"method": "r²SCAN+rVV10", "program": "dft", "energy_above_hull_meV_per_atom": 0, "magnetic_order": "none"}, "notes_on_the_results": {"notes": ["By Löwdin's projections, Sb's valence shell holds 1.59 s and 3.76 p electrons, of which the p orbital along the axis of Vzz holds 1.32 electrons, and the two across it 1.22 each on average. These counts move charge from anions to cations, so they compare only between sites with like neighbours, and to about 0.03 electron. In our tests an imbalance of under 0.2 electron followed the gradient poorly. In a few test crystals an s electron was worth about −19 mm/s of shift, and a p electron +1."]}, "run_times": {"this_property": ["r²SCAN+rVV10 single point with electric field gradients (5 atoms, 2,700 k-points): 10 s on 16 vCPUs (AMD EPYC).", "r²SCAN+rVV10 single point with electric field gradients (5 atoms, 1,350 k-points): 25 s on 4 vCPUs (AMD EPYC).", "r²SCAN+rVV10 single point (5 atoms, 722 k-points): 23 s on 4 vCPUs (AMD EPYC).", "Together these used 5.9 vCPU-minutes."]}}